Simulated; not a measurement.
{"formula": "Ni4Cu4Zn", "space_group": "I4/mmm", "property": "magnetic ground state among collinear orders", "method": {"name": "r²SCAN", "program": "dft", "known_error": "On metals of V to Ni other than oxides and halides in our tests, it told rightly whether a magnet has a net moment or is an antiferromagnet in 82 of 96, made strong magnets' net moments 14% too large on average, and gave moments to 13 of 22 that have no magnetic order. Its competing phases and elements may have used any of our builds. Put on one zero, their energies agreed within 0.13 meV per atom in nine of ten, but about one magnetic run in fifty ended in another state."}, "notes": ["The moments are spins alone, and a site's is that within a sphere whose radius is about 0.4 of its atom's shortest bond.", "Plain r²SCAN's moments in the antiferromagnetic metals that we tested were about right where the measured ones are large, but 1 to 2 μB too high where those are about 2 μB or less. Plain r²SCAN also gives moments, small or large, to many metals that have no magnetic order."], "caution": "Some of these results are doubtful; see the notes after them.", "structure": {"cell": {"a": 7.463, "c": 3.582}, "sites": [["Ni", "8i", 0.3385, 0, 0], ["Cu", "8h", 0.3312, 0.3312, 0], ["Zn", "2a", 0, 0, 0]], "relaxed_in": "r²SCAN", "starting_structure": "a calculated one from the Alexandria database"}, "values": {"magnetic_order": "antiferromagnetic", "kind_of_order_is_decided_in_this_method": true, "net_moment_μB_per_formula_unit": 0.0, "site_moments_μB": {"Ni": [0.37, -0.37]}, "list_of_orders": [{"order": "the ground state's order (spins opposed in half of the Ni–Ni pairs at 3.58 Å)", "energy_meV_per_magnetic_atom": -5.9}, {"order": "spins opposed in 1/4 of the Ni–Ni pairs at 3.58 Å", "energy_meV_per_magnetic_atom": -4.8}, {"order": "parallel spins (0.2 μB on Ni)", "energy_meV_per_magnetic_atom": 0}, {"order": "no moments", "energy_meV_per_magnetic_atom": 2.5}]}, "ground_state": {"method": "r²SCAN", "program": "dft", "energy_above_hull_meV_per_atom": 39}, "notes_on_the_results": {"notes": ["By their coarse meshes of k-points, the list's energies can be several meV off.", "Spins are parallel out to 2.47 Å, and opposed in half of the Ni–Ni pairs at 3.58 Å and in none at 4.32 Å. The spins form (100) layers 1.3 Å apart, three up and three down. DFT often gives a metal weak moments that the real one lacks, so this one's may not be real.", "This is the lowest state found from 13 collinear starts. The list's distances and energies, per Ni, are from rougher runs with fewer k-points, on the structure relaxed from parallel spins. With the full k-points, and relaxed only where that promised a gain, this state lies 5.3 meV per Ni below parallel spins. Relaxing this order promised next to no gain, so its structure is the one to which the parallel start relaxed."]}}